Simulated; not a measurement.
{"formula": "Zr2TaAl", "space_group": "Pmmm", "property": "plasma frequency and Fermi velocity", "method": {"name": "r²SCAN", "program": "The DFT code and BoltzTraP2 26.3.1", "known_error": "In our tests on 28 metals, its plasma frequencies missed the measured ones by 13% in the median and were mostly too high, most of all in the magnets Fe and FeSn, at 1.7 and 2.6 times the measured."}, "notes": ["BoltzTraP2 interpolated the bands from 1044 irreducible k-points. The sums over the Fermi surface are at 300 K, without spin–orbit coupling. The plasma frequency is Drude's, unscreened. All electrons are taken to have one mean free path λ, which isn't calculated. Correlations that make electrons heavier are left out."], "structure": {"cell": {"a": 3.19, "b": 3.774, "c": 6.633}, "sites": [["Zr", "2q", 0, 0, 0.2546], ["Ta", "1f", 0.5, 0.5, 0], ["Al", "1h", 0.5, 0.5, 0.5]], "relaxed_in": "r²SCAN", "starting_structure": "a calculated one from the Alexandria database"}, "values": {"plasma_frequency_eV": 4.5, "rms_fermi_velocity_1e5_m_per_s": 4.53, "resistivity_times_mean_free_path_1e-16_ohm_m2": 11.5, "lowest_plasma_frequency_eV": 2.94, "highest_plasma_frequency_eV": 6.08, "resistivity_times_mean_free_path_along_best_axis_1e-16_ohm_m2": 6.49, "resistivity_times_mean_free_path_along_worst_axis_1e-16_ohm_m2": 25.6}, "ground_state": {"method": "r²SCAN", "program": "dft", "energy_above_hull_meV_per_atom": 112, "magnetic_order": "none"}, "notes_on_the_results": {"notes": ["The plasma frequency is 6.08 eV along a, 3.91 along b and 2.94 along c, with a root mean square of 4.50. On their own k-mesh, these sums have 0.76 states per eV and atom at the Fermi level.", "The resistivity times λ is 6.49 × 10⁻¹⁶ Ω m² along a, 14.6 along b and 25.6 along c, with a harmonic mean of 11.5."]}, "run_times": {"this_property": ["r²SCAN single point with band energies, 4 runs (4 atoms, 540 k-points): from 10 s (bands at 165 k-points) to 20 s (bands at 320 k-points) on 4 vCPUs (Intel Xeon), summing to 60 s.", "r²SCAN single point with band energies (4 atoms, 540 k-points, bands at 1,044 k-points): 9 s on 16 vCPUs (Intel Xeon).", "BoltzTraP2, band interpolation and Boltzmann transport, 3 runs (4 atoms, 5 bands): from 3 s (165 irreducible k-points) to 7 s (1,044 irreducible k-points) on 4 vCPUs (AMD EPYC), summing to 15 s.", "Together these used 7.4 vCPU-minutes."]}}